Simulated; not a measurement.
{"formula": "Mn2Ga5", "space_group": "P4/mbm", "property": "orbital make-up of the electronic states", "method": {"name": "r²SCAN, with Löwdin's projections of the states", "program": "our DFT code", "known_error": "In our tests on 61 crystals, our DFT code and VASP agreed within 0.05 eV on a centre and 1 point on a share nine times in ten, but another choice of orbitals often changes a share by 10 to 60% of itself, and typically moves a centre by 0.1 eV, or by 0.3 for an early metal's d and 0.7 for a metal's p."}, "notes": ["Our DFT code projects the states on free atoms' orbitals, made orthogonal by Löwdin's method, and our own script averages over energy, so counts and shares are approximate.", "A shell's centre is the mean energy of the middle 80% of its filled states, over all its element's atoms, and its marks are the means around their 10% and 90% points. Its count includes its share of the bonds, so a formally empty shell has one too.", "Energies are from the Fermi level, and states are counted down to −12 eV, or −17 for Ga 4s and Ga 4p. A shell may have gaps between its marks, so its centre is a mean and needn't be a level. Weight in a distant band can pull a mark far out, and the centre too.", "Densities of states are of both spins, and are converged to about 5%, except beside narrow peaks and in dips. Those at the Fermi level are averaged over about 0.1 eV, so beside a steep edge they take in its tail.", "The rest of the states lies in shells that aren't named, such as most elements' outer s, or in no orbital, as between the atoms. Most metals' empty p shells aren't projected on, so their neighbours' counts and shares take in part of that weight.", "The remaining notes are on the crystal's structure and ground state.", "r²SCAN can give a metal moments that are too large, or that the real one lacks, and can choose the wrong order."], "caution": "The crystal's structure or ground state is in some doubt; see the notes after the results.", "structure": {"cell": {"a": 8.781, "c": 2.696}, "sites": [["Mn", "4g", 0.1793, 0.6793, 0], ["Ga", "2c", 0, 0.5, 0.5], ["Ga", "8j", 0.0639, 0.2064, 0.5]], "relaxed_in": "r²SCAN", "starting_structure": "a measured one from the Crystallography Open Database"}, "values": {"filled_shells": {"Mn 3d": {"electrons_per_atom": 5.8, "centre_eV": -2.4, "lower_mark_eV": -4.4, "upper_mark_eV": -0.7}, "Ga 4s": {"electrons_per_atom": 1.0, "centre_eV": -6.99, "lower_mark_eV": -10.7, "upper_mark_eV": -2.6}, "Ga 4p": {"electrons_per_atom": 2.2, "centre_eV": -4.21, "lower_mark_eV": -9.2, "upper_mark_eV": -1.0}}, "states_at_the_fermi_level_per_eV_per_atom": 0.35, "mean_states_per_eV_per_atom_in_ranges_from_the_fermi_level": {"−1.5 to 0 eV": 0.48, "−0.3 to 0 eV": 0.38, "0 to 0.3 eV": 0.3, "0 to 1.5 eV": 0.43}, "shares_at_the_fermi_level_percent": {"Mn 3d": 52, "Ga 4p": 34, "Ga 4s": 10, "the rest": 3}, "states_at_the_fermi_level_per_eV_per_atom_of_its_element": {"Mn 3d": 0.64, "Ga 4s": 0.05, "Ga 4p": 0.17}}, "ground_state": {"method": "r²SCAN", "program": "our DFT code", "energy_above_hull_meV_per_atom": 18, "magnetic_order": "ferromagnetic", "kind_of_order_is_decided_in_this_method": false}, "notes_on_the_results": {"notes": ["Within 1.5 eV of the Fermi level the density of states, per eV and atom and averaged over about 0.1 eV, is highest (0.59) at the lower end of that range. Within 1.5 eV of the Fermi level it is lowest (0.29) at +0.20 eV.", "The remaining notes are on the crystal's structure and ground state.", "The magnetic order is undecided, since the lowest states are too close to rank with confidence."]}, "run_times": {"this_property": ["Our DFT code, r²SCAN single point with density of states (14 atoms, 208 k-points, 1,536-point k-mesh for the density of states, spin-polarised): 1.7 min on 16 vCPUs (AMD EPYC)."]}}